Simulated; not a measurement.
{"formula": "C18H20MnN4O8", "space_group": "P-1", "property": "electronic permittivity and Born charges", "method": {"name": "HSE06 perturbation theory, with the ions held, on the structure from r²SCAN+rVV10, in its magnetic order", "program": "dft", "known_error": "In our tests of HSE06 on 15 magnetic insulators, beside four in which it gave no value or didn't finish, the electronic permittivity was typically 6% from the measured one, and no crystal's mean error was much over 10%, except in two compounds of Eu, whose values were 20 and 51% too high, but no tested crystal was molecular or hydrogen-bonded or was made of layers or chains."}, "notes": ["The indices and the reflectance, at normal incidence, hold well below the gap and above the vibrations, and the polarisability is by Clausius and Mossotti's relation. A single permittivity is a mean over directions, and the single index and the reflectance follow from the mean electronic permittivity. The principal indices are listed lowest first, and the birefringence is their spread.", "Tensors have x along a and y in the plane of a and b, and a Born tensor is that of the atom at its site's listed position, with a row for each direction of the field. An element's sites are numbered in the structure's order.", "The structure's stability wasn't tested in HSE06.", "The remaining notes are on the crystal's structure and ground state.", "Without a U, the gap in r²SCAN+rVV10 of a compound with moments on an open d shell can be several times too narrow.", "r²SCAN+rVV10 can choose the wrong magnetic order, or give one to a crystal that really has none."], "caution": "Some of these results are doubtful; see the notes after them.", "values": {"electronic_permittivity": 2.75, "refractive_index": 1.66, "principal_refractive_indices": [1.5, 1.64, 1.818], "birefringence": 0.318, "reflectance_below_the_gap": 0.061, "electronic_polarisability_Å3_per_formula_unit": 40.8, "electronic_permittivity_tensor": [[2.63, 0.27, -0.25], [0.27, 2.45, -0.09], [-0.25, -0.09, 3.17]], "born_charges_e": [{"site": "N1", "mean": -1.42, "tensor": [[-0.96, -0.01, 0.19], [0.07, -1.29, 0.55], [0.13, 0.58, -2.0]]}, {"site": "N2", "mean": -0.29, "tensor": [[-0.22, 0.05, 0.32], [-0.04, -0.08, 0.2], [0.24, 0.15, -0.58]]}, {"site": "H1", "mean": 0.14, "tensor": [[0.07, -0.09, 0.03], [-0.12, 0.26, 0.14], [0.08, 0.18, 0.09]]}, {"site": "H2", "mean": 0.07, "tensor": [[0.06, -0.02, 0], [0.04, 0.21, -0.01], [0.03, -0.09, -0.05]]}, {"site": "H3", "mean": 0.0, "tensor": [[0.11, 0.05, 0.03], [0.01, -0.09, -0.05], [0, -0.03, -0.01]]}, {"site": "H4", "mean": 0.19, "tensor": [[0.16, 0, 0.03], [-0.01, 0.21, -0.02], [-0.03, -0.01, 0.19]]}, {"site": "H5", "mean": 0.63, "tensor": [[0.45, 0.1, -0.4], [0.08, 0.45, -0.18], [-0.21, -0.16, 0.99]]}, {"site": "H6", "mean": 0.23, "tensor": [[0.29, 0.09, 0.05], [0.08, 0.25, 0.01], [0, 0.04, 0.13]]}, {"site": "H7", "mean": 0.0, "tensor": [[-0.11, -0.08, -0.04], [-0.05, 0.1, 0.04], [-0.02, 0.03, 0.02]]}, {"site": "H8", "mean": 0.7, "tensor": [[1.01, 0.19, -0.43], [0.24, 0.46, -0.11], [-0.53, -0.14, 0.65]]}, {"site": "H9", "mean": 0.25, "tensor": [[0.15, -0.02, 0.01], [0, 0.23, 0.07], [0.04, 0.07, 0.37]]}, {"site": "H10", "mean": 0.17, "tensor": [[0.21, 0.04, 0.02], [0, 0.18, -0.04], [0.07, 0.04, 0.14]]}, {"site": "Mn", "mean": 2.45, "tensor": [[2.02, -0.1, 0.2], [-0.12, 2.35, 0.12], [0.07, -0.12, 2.98]]}, {"site": "C1", "mean": 0.31, "tensor": [[0.36, 0.11, -0.2], [0.09, 0.03, -0.16], [-0.32, -0.17, 0.53]]}, {"site": "C2", "mean": 0.06, "tensor": [[-0.01, 0.05, 0.05], [0.04, 0.14, 0.03], [0.02, 0.05, 0.03]]}, {"site": "C3", "mean": 1.73, "tensor": [[2.34, 0.68, 0.2], [0.7, 0.63, -0.1], [0.34, 0.09, 2.23]]}, {"site": "C4", "mean": 1.35, "tensor": [[0.14, 0.07, -0.12], [0.02, 0.96, -1.44], [0.02, -1.38, 2.94]]}, {"site": "C5", "mean": 0.25, "tensor": [[0.31, -0.12, -0.49], [0.16, 0.07, -0.32], [0.11, 0.14, 0.39]]}, {"site": "C6", "mean": 0.21, "tensor": [[0.13, 0.15, 0.05], [0.11, 0.27, 0.12], [-0.02, 0.13, 0.25]]}, {"site": "C7", "mean": -0.28, "tensor": [[-0.08, 0.03, -0.04], [0.1, -0.11, -0.21], [0.27, -0.11, -0.65]]}, {"site": "C8", "mean": 0.15, "tensor": [[0.12, 0.09, -0.01], [-0.09, 0.08, 0.12], [-0.41, -0.3, 0.25]]}, {"site": "C9", "mean": -0.24, "tensor": [[-0.42, -0.3, 0.42], [-0.29, -0.25, 0.3], [0.16, 0.12, -0.06]]}, {"site": "O1", "mean": -1.39, "tensor": [[-2.09, -0.56, 0.15], [-0.58, -0.85, 0.13], [-0.14, -0.01, -1.23]]}, {"site": "O2", "mean": -1.49, "tensor": [[-1.24, -0.08, -0.37], [-0.12, -0.73, -0.12], [-0.11, -0.11, -2.49]]}, {"site": "O3", "mean": -1.27, "tensor": [[-0.48, -0.14, 0.03], [-0.09, -1.1, 1.0], [-0.04, 0.93, -2.23]]}, {"site": "O4", "mean": -1.31, "tensor": [[-1.32, -0.24, 0.42], [-0.3, -1.19, 0.01], [0.29, 0.03, -1.4]]}]}, "structure": {"cell": {"a": 5.222, "b": 9.667, "c": 10.227, "alpha": 68.86, "beta": 75.5, "gamma": 80.28}, "sites": [["N", "2i", 0.2558, 0.7899, 0.0501], ["N", "2i", 0.2693, 0.688, 0.6907], ["H", "2i", 0.0507, 0.2663, 0.1595], ["H", "2i", 0.0948, 0.4008, 0.2322], ["H", "2i", 0.1928, 0.4109, 0.913], ["H", "2i", 0.1662, 0.5816, 0.5708], ["H", "2i", 0.2492, 0.0282, 0.1772], ["H", "2i", 0.2422, 0.0899, 0.4009], ["H", "2i", 0.2808, 0.5464, 0.9695], ["H", "2i", 0.439, 0.1237, 0.0326], ["H", "2i", 0.3859, 0.797, 0.8039], ["H", "2i", 0.5141, 0.6932, 0.3554], ["Mn", "1a", 0, 0, 0], ["C", "2i", 0.0423, 0.637, 0.8096], ["C", "2i", 0.1208, 0.5134, 0.9382], ["C", "2i", 0.1489, 0.1052, 0.67], ["C", "2i", 0.232, 0.6924, 0.1635], ["C", "2i", 0.3046, 0.6535, 0.5706], ["C", "2i", 0.3381, 0.19, 0.5385], ["C", "2i", 0.3682, 0.1631, 0.41], ["C", "2i", 0.4308, 0.7761, 0.7028], ["C", "2i", 0.499, 0.7146, 0.4538], ["O", "2i", 0.0541, 0.9326, 0.3469], ["O", "2i", 0.2242, 0.0757, 0.7864], ["O", "2i", 0.2073, 0.5936, 0.2771], ["O", "2i", 0.2569, 0.0953, 0.078]], "relaxed_in": "r²SCAN+rVV10", "starting_structure": "a measured one from the Crystallography Open Database"}, "ground_state": {"method": "r²SCAN+rVV10", "program": "dft", "energy_above_hull_meV_per_atom": 185, "magnetic_order": "ferromagnetic", "kind_of_order_is_decided_in_this_method": false}, "notes_on_the_results": {"notes": ["Where the gap without exact exchange is narrow or closed, as it is here, HSE06's electronic permittivity can be far off.", "The remaining notes are on the crystal's structure and ground state.", "Its volume ends 7% smaller than in the measured structure from which it began. The calculation leaves out thermal and zero-point expansion.", "The magnetic order is undecided, since the lowest states are too close to rank with confidence."]}, "run_times": {"this_property": ["HSE06 single point (51 atoms, 24 k-points, spin-polarised): 40 s on 16 vCPUs (AMD EPYC).", "HSE06 DFPT permittivity and Born charges with their ground state (51 atoms, 24 k-points, further k-points of its own for the field's response, spin-polarised): 21 min on 32 vCPUs (Intel Xeon).", "Together these used 11 vCPU-hours."]}}